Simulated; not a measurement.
{"formula": "K2SnF6", "space_group": "P4_2/mnm", "property": "electric field gradients and quadrupole couplings", "method": {"name": "r²SCAN", "program": "dft", "known_error": "In our tests on 74 crystals, 83 quadrupole couplings of various elements lay typically 10% from the measured ones, and within 25% four times in five, though small ones can be far off."}, "notes": ["The gradients are for atoms at rest. Vzz is the tensor's principal value of largest size. A coupling is the size of eQVzz/h, for the isotope's tabulated quadrupole moment Q (Stone, IAEA, INDC(NDS)-0833, 2021). A site's number counts its element's sites in the structure's order.", "Spin–orbit coupling is left out, which can move the gradients at and beside Sn. In our tests it moved some heavy elements' by next to nothing, and Bi's in Bi₂Se₃ by over half.", "The remaining notes are on the crystal's structure and ground state.", "The gap of a halide in r²SCAN is typically 25 to 35% too narrow, by our tests."], "caution": "Some of these results are doubtful; see the notes after them.", "structure": {"cell": {"a": 5.526, "c": 11.208}, "sites": [["K", "4e", 0, 0, 0.3371], ["Sn", "2a", 0, 0, 0], ["F", "4f", 0.2529, 0.2529, 0], ["F", "8j", 0.3268, 0.3268, 0.3713]], "relaxed_in": "r²SCAN", "starting_structure": "a guess, made by putting other elements into another crystal's structure, and relaxing or resizing it with learned potentials"}, "values": {"sites": {"K": {"Vzz_1e21_V_per_m2": 1.04, "asymmetry": 0.89, "Vzz_axis": "at right angles to c", "isotope": "39K", "quadrupole_coupling_size_MHz": 1.52, "highest_NQR_line_MHz": 0.853}, "Sn": {"Vzz_1e21_V_per_m2": 2.57, "asymmetry": 0.56}, "F1": {"Vzz_1e21_V_per_m2": 11.3, "asymmetry": 0.09}, "F2": {"Vzz_1e21_V_per_m2": 10.8, "asymmetry": 0.07}}}, "ground_state": {"method": "r²SCAN", "program": "dft", "energy_above_hull_meV_per_atom": 17, "magnetic_order": "none"}, "notes_on_the_results": {"notes": ["Where the asymmetry is near 1, Vzz's sign and axis say little.", "The remaining notes are on the crystal's structure and ground state.", "The crystal lies 17 meV per atom above another structure of this formula, one from the Materials Project in space group P-3m1."]}, "run_times": {"this_property": ["r²SCAN single point with electric field gradients (18 atoms, 128 k-points): 38 s on 4 vCPUs (Intel Xeon)."]}}